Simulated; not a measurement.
{"step": "Rh(hfac)* + O* → Rh(CF3C(O)CC(CF3)O)* + OH*", "abbreviations": {"hfac": "hexafluoroacetylacetonate, C5HO2F6"}, "face": "Rh(211)", "about": "Part of a network of reactions for the thermal atomic layer deposition of Rh on itself. The slab was cut from the crystal at rev-vdW-DF2's lattice (a = 3.811 Å), and is 8.4 Å thick, with its lowest 50% of atoms held. It has (111) terraces three atoms wide, between (100) steps. In rev-vdW-DF2's tests of this slab with Cl, CO and an adatom, a finer k-mesh than the energies' moved an energy of adsorption by up to 0.02 eV (1.3%), a wider cell (where the site was the same) by 0.006 eV (0.4%), and more held layers by 0.03 eV (1.7%), where the percentages are of those energies' mean size. The clean slab has no moment in rev-vdW-DF2, but r²SCAN+rVV10 has a magnetic state that is 2 meV an atom lower, which isn't used.", "method": "Plane-wave PAW DFT in our DFT code. rev-vdW-DF2 made the structures and vibrations, from starts that learned potentials proposed, and r²SCAN+rVV10, optB88-vdW and RPBE are single points on those structures. optB88-vdW is close kin to rev-vdW-DF2, so their agreement shows little, and RPBE has no dispersion, so it binds large fragments too weakly. A star marks what is adsorbed. Each fragment is alone in its cell on a clean face, where a film that grows is crowded and rough. Energies are electronic, with no zero-point energy unless they say so. The slab is Rh120, with its lowest 60 atoms held, in a cell of 1.78 nm² by 25 Å, with a dipole correction. Its k-mesh is 2×2 shifted for structures and 2×2 shifted for energies, which are extrapolated from a Gaussian smearing of 0.2 eV. Each energy had a search for lower electronic states. rev-vdW-DF2's also tested for a magnet, and the other methods have spin only where it found one. Wavenumbers are with the slab held still, so by the reduced mass the stretch of a bond to one of its atoms is too low, by up to about half where that atom is much the lighter. Reactants and products are each at their lowest found, and apart, from runs that aren't among those timed here. Atoms count as bonded within 1.22 times the sum of their covalent radii plus 0.1 Å, and hollows of different stacking aren't told apart.", "search": "The learned potential PET-MAD began 18 scans and 40 guesses with the bonds half made, and refined the lowest, which it also tried at 24 other places. Another learned potential climbed from 32 copies of the lowest tops. DFT tried 4 of the lowest paths, and a lower one may exist. Moves between sites and conformers are taken to be faster than the step. One calculator jumped between all these structures, which is the likely cause of any warning on its trajectory's energy.", "known_errors": ["Against 15 barriers of small molecules on Ru, Rh, Ir and NiAl, derived from measurements (three are those of functionals that match molecular beams, one of them RPBE), the mean absolute error was 0.41 eV (46% of the mean size) in rev-vdW-DF2, 0.50 (55%) in r²SCAN+rVV10, 0.35 (39%) in optB88-vdW and 0.16 (18%) in RPBE. On average rev-vdW-DF2 put the 7 from the gas 0.56 eV (77%) too low, the 5 splittings on the surface 0.29 eV (31%) too low and the 3 recombinations 0.28 eV (22%) too high. In rev-vdW-DF2, 29 differences between them of over 0.2 eV (0.87 on average) were 58% off, and 86% had the right sign. So rev-vdW-DF2 missed our pass mark (0.2 eV and 25%, with differences under 50% off and 85% right in sign). RPBE met it. Trends between faces are barely tested. No measured case had a halogen, a precursor or a large ligand, or was on Mo or a silicide.", "In all 26 whole reactions that were checked against tabulated enthalpies (of metal halides, carbonyls and RuO₄), all four methods put the way from the gaseous precursor to the film too far uphill, by a mean 1.6 to 1.9 eV a molecule (47% to 57% of the mean size). Their spread doesn't show this error, and how it's shared among the steps is unknown.", "A random 162 steps were searched again on PET-MAD alone, about three times as hard and from another seed. In rev-vdW-DF2 its top was over 0.1 eV lower (about 14% of a typical barrier) in 24, and that much higher in 11. Only 10 of the lower ones were converged saddles that lead to the products, and those were at most 0.5 eV lower.", "As a test of the program alone, VASP made r²SCAN+rVV10 single points on the same structures for 1099 steps of smaller fragments without spin. Its barriers differed from our DFT code's by a mean 0.004 eV (0.6% of their mean size), and by at most 0.03."], "outcome": "The top is a saddle that was converged on DFT's forces, with a negative curvature along its mode. DFT relaxations from its two sides gave the structures before and after it. Those could stop at 0.05 eV/Å, so either may be a shelf and no true minimum.", "top_above_the_reactants_eV": {"rev-vdW-DF2": 1.99, "r²SCAN+rVV10": 2.08, "optB88-vdW": 2.04, "RPBE": 1.98, "range": "0.10 eV, 5% of their mean size (0.09 eV without RPBE)"}, "reaction_energy_eV": {"rev-vdW-DF2": -0.06, "r²SCAN+rVV10": -0.05, "optB88-vdW": -0.04, "RPBE": -0.15, "range": "0.11 eV, of values near zero (0.02 eV without RPBE)", "signs": "agree"}, "rates": {"about": "By transition-state theory, at kT/h over the highest in free energy of the top and the two sides, with no tunnelling, diffusion or count of equivalent paths. Where two fragments meet, a constant is per site, and is to be multiplied by both coverages. The adsorbate's atoms vibrate harmonically on a rigid slab, with imaginary modes and those under 50 cm⁻¹ raised to that, which understates the entropy of what is loosely bound.", "°C": [200, 300, 400], "forward": {"rev-vdW-DF2_zero_point_change_to_the_top_eV": -0.16, "rev-vdW-DF2_prefactor_over_the_top_at_300_°C_per_s": "1.0e+13", "log10_rate_constant_per_s": {"rev-vdW-DF2": [-6.5, -3.1, -0.6], "r²SCAN+rVV10": [-7.5, -3.8, -1.3], "optB88-vdW": [-7.0, -3.5, -1.0], "RPBE": [-6.5, -3.0, -0.6], "range": [1.0, 0.8, 0.7], "range_without_RPBE": [1.0, 0.7, 0.7]}}, "backward": {"rev-vdW-DF2_zero_point_change_to_the_top_eV": -0.13, "rev-vdW-DF2_prefactor_over_the_top_at_300_°C_per_s": "2.8e+12", "log10_rate_constant_per_s": {"rev-vdW-DF2": [-8.1, -4.5, -1.9], "r²SCAN+rVV10": [-8.9, -5.1, -2.5], "optB88-vdW": [-8.3, -4.7, -2.1], "RPBE": [-9.0, -5.2, -2.6], "range": [0.9, 0.7, 0.7], "range_without_RPBE": [0.8, 0.6, 0.6]}}}, "in_rev-vdW-DF2": {"apart": {"Rh(hfac)*": "Rh to 5 Rh; O to 1 Rh; C to 1 Rh (×2)", "O*": "O to 2 Rh", "Rh(CF3C(O)CC(CF3)O)*": "Rh to 5 Rh; O to 1 Rh; C to 1 Rh; C to 2 Rh", "OH*": "O to 2 Rh"}, "along_the_path": {"before": {"eV_against_the_top_on_the_structures_mesh": -1.6, "parting_C4–H5_Å": 1.09, "forming_H5–O16_Å": 2.66, "bonded": "Rh to 5 Rh; O to 1 Rh; C to 1 Rh (×2); O to 3 Rh"}, "top": {"eV_against_the_top_on_the_structures_mesh": 0.0, "parting_C4–H5_Å": 1.48, "forming_H5–O16_Å": 1.17, "bonded": "Rh to 5 Rh; O to 1 Rh; C to 1 Rh (×2); O to 2 Rh"}, "after": {"eV_against_the_top_on_the_structures_mesh": -0.87, "parting_C4–H5_Å": 4.28, "forming_H5–O16_Å": 0.97, "bonded": "Rh to 5 Rh; O to 1 Rh; C to 1 Rh; O to 3 Rh"}}, "at_the_top": {"bonds_to_the_slab_Å": {"Rh1–Rh(s)": [2.54, 2.58, 2.59, 2.61, 2.72], "O2–Rh(s)": [2.13], "C4–Rh(s)": [2.09], "C6–Rh(s)": [2.27], "O16–Rh(s)": [2.01, 2.09]}, "own_bonds_Å": {"O2–C3": 1.26, "C3–C4": 1.43, "C4–C6": 1.44, "Rh1–O7": 1.97, "C6–O7": 1.34, "C6–C8": 1.54, "C8–F9": 1.35, "C8–F10": 1.35, "C8–F11": 1.36, "C3–C12": 1.55, "C12–F13": 1.35, "C12–F14": 1.34, "C12–F15": 1.36, "H5–O16": 1.17}, "bader_charge_e": -1.11, "bader_charges_e": {"Rh1": 0.3, "O2": -1.05, "C3": 0.86, "C4": -0.25, "C6": 0.6, "O7": -0.97, "C8": 1.75, "F9": -0.61, "F10": -0.64, "F11": -0.64, "C12": 1.78, "F13": -0.62, "F14": -0.62, "F15": -0.62, "O16": -0.86}, "work_function_eV": {"clean": 5.14, "with_it": 5.61}, "d_band_centre_of_the_bonded_atoms_when_clean_eV": -1.76, "largest_move_of_a_slab_atom_Å": 0.22, "wavenumbers_cm-1": "1136i 19 24 47 49 56 70 92 119 121 143 156 158 166 204 227 244 283 298 338 374 406 453 465 483 486 499 515 563 589 617 657 689 720 789 836 1030 1068 1076 1079 1118 1139 1169 1207 1227 1254 1354 1468", "structure_Å": "Rh1 0.00 0.00 0.75; O2 -3.42 0.37 1.95; C3 -3.31 -0.75 2.51; C4 -2.53 -1.88 2.10; H5 -3.03 -3.23 1.80; C6 -1.11 -1.81 2.31; O7 -0.48 -0.65 2.55; C8 -0.26 -2.98 2.83; F9 -0.11 -2.83 4.16; F10 0.97 -3.00 2.28; F11 -0.82 -4.20 2.64; C12 -4.17 -0.93 3.78; F13 -3.48 -1.60 4.73; F14 -4.57 0.24 4.30; F15 -5.27 -1.66 3.47; O16 -3.21 -4.20 1.15; Rh(s) -0.30 1.33 -1.39; Rh(s) 0.30 -1.34 -1.43; Rh(s) 2.12 0.43 -0.68; Rh(s) -2.49 0.86 0.09; Rh(s) -1.80 -1.79 0.14; Rh(s) -3.82 -3.53 -0.65; Rh(s) -1.47 -4.46 0.03"}}, "notes": ["Whatever has over nine atoms other than H is in a wider cell than the rest. Each energy is taken against its own cell's clean slab."], "run_times": ["a search for a fragment's poses with the learned potential PET-MAD (135 atoms): 1,429 s on 16 vCPUs (AMD EPYC).", "a search for a step's saddles with the learned potential PET-MAD (136 atoms): 3,640 s on 16 vCPUs (Intel Xeon).", "rev-vdW-DF2 search for a saddle and its ends in our DFT code, with the learned potential PET-MAD choosing the steps, 2 runs (136 atoms): 3,127 to 3,799 s each on 16 vCPUs (AMD EPYC).", "rev-vdW-DF2 relaxation of a slab in our DFT code (120 atoms): 124 s on 16 vCPUs (AMD EPYC).", "rev-vdW-DF2 single point on a slab in our DFT code, with a search for lower electronic states, 3 runs (120 to 136 atoms): 351 to 678 s each on 16 vCPUs (AMD EPYC, Intel Xeon).", "r²SCAN+rVV10 single point on a slab in our DFT code, with a search for lower electronic states, 2 runs (120 to 136 atoms): 295 to 451 s each on 16 vCPUs (AMD EPYC).", "optB88-vdW single point on a slab in our DFT code, with a search for lower electronic states, 2 runs (120 to 136 atoms): 85 to 116 s each on 16 vCPUs (AMD EPYC).", "RPBE single point on a slab in our DFT code, with a search for lower electronic states, 2 runs (120 to 136 atoms): 116 to 174 s each on 16 vCPUs (AMD EPYC, Intel Xeon).", "searches for saddles and their ends with a learned potential, and not DFT (136 atoms): 19 s on one shared H100.", "rev-vdW-DF2 force constants of an adsorbate by finite differences in our DFT code, 3 runs (136 atoms): 1,721 to 5,211 s each on 16 vCPUs (AMD EPYC, Intel Xeon)."]}